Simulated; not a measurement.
{"formula": "AgV6O15", "space_group": "Cm", "property": "magnetic moments under pressure", "method": {"name": "r²SCAN+U (U = 1 eV on V), from cells of slightly less and more volume with the shape and atoms relaxed, at 0 K", "program": "dft", "known_error": "In our tests of r²SCAN on three strongly magnetic metals, the net moment's fall with pressure was within 12% of the measured one in two of them, but three times too small in YFe₂, and in 29 crystals whose d ln m/d ln V was 1 or more, another meta-GGA found no magnetic order in half, and typically differed by a factor of two in the rest."}, "notes": ["The remaining notes are on the crystal's structure and ground state.", "r²SCAN+U can choose the wrong magnetic order, or give one to a crystal that really has none."], "caution": "The crystal's structure or ground state is in some doubt; see the notes after the results.", "structure": {"cell": {"a": 15.401, "b": 3.591, "c": 10.058, "beta": 110.49}, "sites": [["Ag", "2a", -0.0008, 0, -0.0032], ["V", "2a", 0.1135, 0, 0.5188], ["V", "2a", 0.283, 0, 0.8113], ["V", "2a", 0.3384, 0, 0.5087], ["V", "2a", 0.6591, 0, 0.2989], ["V", "2a", 0.7057, 0, 0.9897], ["V", "2a", 0.8797, 0, 0.2836], ["O", "2a", 0.1103, 0, 0.675], ["O", "2a", 0.1813, 0, 0.3426], ["O", "2a", 0.2364, 0, 0.9732], ["O", "2a", 0.2634, 0, 0.6249], ["O", "2a", 0.364, 0, 0.3275], ["O", "2a", 0.3941, 0, 0.8828], ["O", "2a", 0.4376, 0, 0.6246], ["O", "2a", 0.5583, 0, 0.176], ["O", "2a", 0.5952, 0, 0.9307], ["O", "2a", 0.6322, 0, 0.4765], ["O", "2a", 0.7331, 0, 0.1774], ["O", "2a", 0.7531, 0, 0.8275], ["O", "2a", 0.8129, 0, 0.4577], ["O", "2a", 0.8885, 0, 0.1294], ["O", "2a", 0.9973, 0, 0.4041]], "relaxed_in": "r²SCAN+U (U = 1 eV on V)", "starting_structure": "a calculated one from the Materials Project"}, "values": {"log_moment_slope_with_log_volume": 0.03, "hydrostatic_bulk_modulus_GPa": 79.0}, "ground_state": {"method": "r²SCAN+U", "program": "dft", "energy_above_hull_meV_per_atom": 7, "magnetic_order": "ferromagnetic", "kind_of_order_is_decided_in_this_method": false}, "notes_on_the_results": {"notes": ["With 2% less and more volume (steps of 0.02 in ln V), and the shape and atoms relaxed, in the same magnetic order, the pressure changes by +1.69 and −1.47 GPa, which is a bulk modulus of 79.0 GPa. Each 1% of volume changes a by 0.62%, b by 0.04% and c by 0.35%, and the angles too.", "The integral of the spin density's size, which is 0.10 μB per atom, changes by −0.18% when squeezed and by −0.06% when stretched, so d ln m/d ln V is 0.03. The net moment doesn't change.", "The remaining notes are on the crystal's structure and ground state.", "The magnetic order is undecided, since the lowest states are too close to rank with confidence.", "The ground state's Fermi level lies about 0.6 eV above a gap of about 0.9 eV, with 1 electron between them for every 22 atoms.", "The crystal comes out as a metal with its U, which suits insulators: a U favours moments, and an order of charges or orbitals that would open a gap can be missed."]}, "run_times": {"this_property": ["r²SCAN+U relaxation in a fixed cell, 9 runs (22 atoms, 400 k-points, spin-polarised): from 1.8 min (4 steps) to 5.3 min (8 steps) on 16 vCPUs (AMD EPYC), summing to 34 min."]}}